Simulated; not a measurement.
{"material": "amorphous SiO₂/largely crystalline HfO₂ with an oxide layer of 50% Po and 50% Y, at 3.6×10¹⁴ cations/cm²", "family": "thinner and thicker dipole layers between amorphous silica and largely crystalline hafnia", "design": {"dopant": "Y", "codopant": "Po", "share": 50, "cations": 4}, "added_cations_1e14_per_cm2": {"Po": 1.81, "Y": 1.81}, "method": "Learned potentials made this structure. NEP89 quenched the two films, and PET-MAD relaxed them, and then, with every mass set to 25 u, melted the middle of the stack at 5000 K, held it at 3200 K for 4.5 ps, cooled it to 1400 K in 9 ps and then to 100 K, and relaxed it. r²SCAN at 500 eV (PAW, Γ point, dipole correction) then relaxed it for up to 12 steps, towards 0.12 eV/Å. Atoms tagged 0 stayed where the potentials put them, and those tagged 2 moved as one body. The undoped stacks' and crystalline oxides' values were calculated beforehand in the DFT code, with the same PAW files. A threshold shift is the vacuum step of a blank, which is the same stack with a layer of HfO₂, less this stack's. The blank's layer has as many cations as this one. What HSE06 adds to the blank is taken from a blank with eight. No cell was tested for whether bonds still join the silica to the hafnia.", "check_against_measurements": "At this dose the method failed its check. With La, Al and Y, mean shifts from the blank were 0.165 V off, where predicting no shift gives 0.166, though the three came out in the measured order. From the stack with no layer, which wasn't the check's zero, they were 0.05 V off. The measured values were interpolated or scaled from other doses, and the other elements and quantities are unchecked at this one. No measured shift was compared for Po. Measured with Y alone, in other stacks: −0.14 V for 0.1 nm of its oxide, and −0.22 V for 0.7 nm (Zheng et al., IEEE Transactions on Electron Devices, 2022).", "limits": "There is no silicon channel, gate metal or fixed charge, and the layer was put at the interface by hand. The potentials have no explicit long-range electrostatics. PET-MAD's energies favour large dipoles more than r²SCAN's do, so it probably exaggerates differences between layers. The slab's free faces can set its gap. The melt's height is fixed by an assumed volume for each oxide, which the added thickness mostly repeats.", "note": "This is one small glass. Its step scatters from glass to glass by 0.6 to 1.2 V, depending on the layer, so only the mean of many is a prediction. A state's shares are as the DFT code divides it among the atoms, and another division would give other shares.", "zero_of_the_shifts": "The blank only adds HfO₂ to HfO₂, which should shift nothing, yet its vacuum step lies 0.21 ± 0.05 V from that of the stack with no layer, for an unknown cause. So the zero of these shifts is unsure by about that much, and those from the blank were mostly more negative than the measured ones.", "threshold_shift_of_all_cells_V": {"mean": -0.517, "standard_error": 0.073, "cells": 127, "mean_from_the_stack_with_no_layer": -0.297}, "r2SCAN": {"vacuum_step_hafnia_less_silica_eV": -1.476, "slab_gap_eV": 3.439, "highest_filled_state_shares": {"O": 0.94, "Si": 0.0, "Hf": 0.06, "Y": 0.0, "Po": 0.0}, "lowest_empty_state_shares": {"O": 0.49, "Si": 0.01, "Hf": 0.05, "Y": 0.02, "Po": 0.43}, "threshold_shift_V": -0.056, "largest_force_left_eV_per_angstrom": 0.101, "dopants": {"Po": {"effective_coordination_number": 3.49, "oxygen_bond_angstrom": 2.064, "share_of_its_oxygens_on_Si": 0.14, "share_of_its_oxygens_on_Hf": 0.71}, "Y": {"effective_coordination_number": 5.75, "oxygen_bond_angstrom": 2.292, "share_of_its_oxygens_on_Si": 0.42, "share_of_its_oxygens_on_Hf": 0.67}}, "Si_O_Si_bridges": 45, "oxygens_on_one_Si": 7, "O_O_bonds": 0}, "structure_from_the_learned_potentials": {"cell_angstrom": [10.5, 10.5, 28.0], "elements": "O O O O O O Si O Si Si Si O O O O O Si Si Si O O O O O O Si Si Si O O O Si O O O O Si O O O O Si O O O O Si Si O O Si Si O O Si O O O O O Si Si Si Si O O O Si O O O Si O O Hf O O Hf Hf Hf O O O Hf O O O O Hf O O O Hf O O Hf O O O O Hf O Hf O O Hf O O O O O O Hf Hf Hf O Hf Hf O O O Hf Hf O Hf O O O Hf O Hf O O O O O O O O Hf Hf O O Hf O O O Y O Y O Po O O Po", "tags": "01000110010010111010110110011101111010000110111101110000110000011010101022221112112112212212212122211122122221112211111112221112121121212122221111111111111", "positions_angstrom": [[2.609, 7.785, 8.307], [7.316, 9.523, 13.116], [5.663, 5.964, 8.524], [4.306, 8.141, 6.358], [8.296, 1.01, 6.195], [7.316, 4.979, 11.48], [8.741, 2.222, 10.805], [8.242, 5.737, 7.519], [5.286, 4.387, 8.458], [8.514, 6.186, 14.214], [10.488, 8.053, 6.472], [6.395, 3.799, 7.448], [3.902, 3.024, 11.741], [2.153, 3.563, 5.738], [5.361, 3.846, 9.935], [1.003, 9.576, 9.755], [2.518, 3.888, 11.737], [8.825, 5.439, 6.032], [1.251, 8.051, 9.192], [3.838, 4.085, 7.796], [4.876, 1.225, 10.293], [2.76, 5.487, 12.062], [0.274, 1.742, 6.028], [7.826, 4.656, 14.024], [4.957, 9.76, 12.444], [6.728, 1.001, 6.525], [0.624, 3.317, 6.273], [3.484, 9.182, 12.811], [7.866, 6.867, 9.812], [9.592, 0.786, 10.792], [6.477, 1.127, 8.153], [5.74, 0.255, 9.327], [1.658, 3.174, 12.902], [6.665, 9.858, 10.378], [6.153, 2.986, 12.606], [6.797, 8.0, 7.543], [0.697, 3.208, 9.37], [1.538, 8.068, 5.955], [9.853, 0.628, 8.223], [2.889, 5.972, 6.283], [6.051, 10.086, 6.102], [2.076, 6.939, 11.855], [1.256, 1.676, 9.515], [4.785, 4.361, 5.379], [2.226, 10.158, 13.182], [1.708, 4.028, 10.31], [5.417, 2.631, 11.01], [0.196, 0.461, 9.59], [9.567, 6.902, 5.734], [9.641, 3.227, 9.893], [6.372, 9.2, 11.822], [7.567, 6.573, 11.389], [9.976, 4.324, 5.703], [4.895, 9.647, 8.423], [7.15, 6.618, 8.336], [6.222, 2.207, 5.542], [10.019, 7.346, 17.954], [1.196, 7.057, 10.474], [7.487, 4.775, 5.269], [0.604, 3.731, 7.827], [3.409, 4.463, 6.262], [5.507, 8.925, 7.105], [6.265, 3.812, 5.828], [7.544, 3.862, 12.63], [3.223, 8.097, 11.65], [0.049, 7.833, 8.124], [7.17, 2.162, 10.531], [2.859, 7.511, 6.723], [8.599, 6.799, 12.676], [9.984, 9.557, 6.124], [6.321, 7.575, 11.725], [9.77, 0.587, 6.616], [8.848, 3.689, 20.716], [1.856, 8.94, 20.723], [7.099, 10.354, 21.202], [3.599, 1.294, 22.731], [7.123, 7.662, 18.411], [3.371, 0.8, 17.402], [2.014, 3.584, 18.63], [5.35, 2.441, 22.304], [8.76, 9.966, 17.069], [8.668, 5.028, 17.057], [3.604, 8.985, 22.682], [0.073, 0.536, 17.138], [3.767, 7.519, 18.825], [1.852, 6.218, 20.914], [7.102, 6.544, 22.726], [1.876, 7.237, 16.292], [7.1, 5.104, 21.2], [1.851, 3.69, 20.719], [0.09, 4.482, 18.91], [5.354, 3.687, 20.718], [3.6, 10.353, 21.205], [5.181, 7.626, 16.694], [8.85, 8.938, 20.72], [6.897, 6.24, 17.061], [0.102, 6.544, 22.728], [5.349, 0.966, 20.916], [7.101, 1.295, 22.726], [1.474, 1.788, 17.89], [0.122, 5.904, 16.834], [5.217, 5.053, 16.996], [8.85, 2.441, 22.302], [3.602, 3.736, 22.676], [1.919, 4.893, 17.109], [1.853, 7.689, 22.306], [1.851, 0.968, 20.915], [0.1, 1.296, 22.729], [3.602, 6.542, 22.727], [3.796, 2.398, 18.581], [5.343, 10.324, 16.996], [3.635, 4.882, 19.036], [0.101, 10.355, 21.204], [3.601, 5.104, 21.2], [8.903, 8.782, 18.669], [9.134, 2.005, 17.553], [5.398, 3.618, 18.56], [3.542, 6.363, 17.347], [7.022, 4.952, 18.999], [8.795, 2.833, 12.363], [5.957, 2.486, 16.718], [5.352, 7.69, 22.302], [1.851, 2.441, 22.304], [0.1, 8.986, 22.68], [5.258, 8.826, 18.548], [3.732, 10.209, 19.003], [3.222, 2.454, 15.856], [8.851, 0.965, 20.914], [1.565, 8.548, 14.811], [5.349, 8.938, 20.717], [7.278, 0.923, 17.433], [7.073, 10.138, 19.044], [5.352, 6.216, 20.912], [7.466, 0.595, 15.25], [7.098, 8.987, 22.676], [10.416, 1.39, 15.163], [7.101, 3.738, 22.678], [1.93, 10.286, 16.257], [0.098, 3.737, 22.675], [0.1, 5.105, 21.201], [8.851, 7.69, 22.305], [8.852, 6.217, 20.914], [10.442, 10.153, 18.998], [8.685, 3.68, 18.599], [3.699, 8.549, 14.33], [4.72, 0.895, 14.468], [9.948, 6.125, 14.967], [1.911, 1.586, 14.228], [1.332, 7.408, 13.214], [5.735, 9.407, 14.928], [7.455, 6.952, 15.223], [5.027, 2.801, 14.906], [10.16, 9.281, 14.764], [7.024, 2.388, 18.878], [9.026, 0.288, 13.954]]}, "structure_after_r2SCAN": {"cell_angstrom": [10.5, 10.5, 28.0], "elements": "O O O O O O Si O Si Si Si O O O O O Si Si Si O O O O O O Si Si Si O O O Si O O O O Si O O O O Si O O O O Si Si O O Si Si O O Si O O O O O Si Si Si Si O O O Si O O O Si O O Hf O O Hf Hf Hf O O O Hf O O O O Hf O O O Hf O O Hf O O O O Hf O Hf O O Hf O O O O O O Hf Hf Hf O Hf Hf O O O Hf Hf O Hf O O O Hf O Hf O O O O O O O O Hf Hf O O Hf O O O Y O Y O Po O O Po", "tags": "01000110010010111010110110011101111010000110111101110000110000011010101022221112112112212212212122211122122221112211111112221112121121212122221111111111111", "positions_angstrom": [[2.609, 7.785, 8.307], [7.12, 9.453, 13.021], [5.663, 5.964, 8.524], [4.306, 8.141, 6.358], [8.296, 1.01, 6.195], [7.32, 4.995, 11.385], [8.79, 2.28, 10.774], [8.242, 5.737, 7.519], [5.286, 4.387, 8.458], [8.406, 6.368, 14.061], [10.488, 8.053, 6.472], [6.395, 3.799, 7.448], [3.966, 3.042, 11.792], [2.153, 3.563, 5.738], [5.354, 3.85, 9.935], [0.983, 9.546, 9.774], [2.567, 3.887, 11.622], [8.825, 5.439, 6.032], [1.243, 8.03, 9.177], [3.838, 4.085, 7.796], [4.914, 1.238, 10.297], [2.793, 5.471, 11.983], [0.274, 1.742, 6.028], [7.826, 4.796, 13.921], [4.796, 9.73, 12.261], [6.728, 1.001, 6.525], [0.624, 3.317, 6.273], [3.293, 9.193, 12.592], [7.89, 6.924, 9.762], [9.605, 0.823, 10.784], [6.477, 1.127, 8.153], [5.739, 0.253, 9.306], [1.577, 3.188, 12.662], [6.66, 9.84, 10.33], [6.224, 2.992, 12.568], [6.797, 8.0, 7.543], [0.769, 3.195, 9.341], [1.538, 8.068, 5.955], [9.853, 0.628, 8.223], [2.889, 5.972, 6.283], [6.051, 10.086, 6.102], [2.022, 6.87, 11.73], [1.278, 1.647, 9.507], [4.785, 4.361, 5.379], [1.989, 10.139, 12.845], [1.887, 4.015, 10.143], [5.492, 2.635, 10.991], [0.201, 0.444, 9.584], [9.567, 6.902, 5.734], [9.736, 3.272, 9.914], [6.225, 9.13, 11.71], [7.498, 6.599, 11.292], [9.976, 4.324, 5.703], [4.895, 9.647, 8.423], [7.15, 6.618, 8.336], [6.222, 2.207, 5.542], [9.779, 7.595, 17.726], [1.123, 6.944, 10.373], [7.487, 4.775, 5.269], [0.604, 3.731, 7.827], [3.409, 4.463, 6.262], [5.507, 8.925, 7.105], [6.265, 3.812, 5.828], [7.579, 3.933, 12.577], [3.125, 8.052, 11.473], [0.049, 7.833, 8.124], [7.222, 2.198, 10.484], [2.859, 7.511, 6.723], [8.524, 6.931, 12.522], [9.984, 9.557, 6.124], [6.168, 7.51, 11.574], [9.77, 0.587, 6.616], [8.6, 3.979, 20.351], [1.607, 9.23, 20.358], [6.85, 10.644, 20.836], [3.35, 1.584, 22.365], [6.877, 7.931, 18.106], [3.128, 1.021, 17.043], [1.8, 3.81, 18.281], [5.102, 2.731, 21.939], [8.53, 10.207, 16.686], [8.442, 5.276, 16.749], [3.355, 9.276, 22.316], [-0.168, 0.796, 16.815], [3.553, 7.76, 18.502], [1.603, 6.508, 20.548], [6.853, 6.835, 22.36], [1.632, 7.482, 16.121], [6.851, 5.394, 20.835], [1.602, 3.981, 20.354], [-0.139, 4.751, 18.531], [5.105, 3.977, 20.352], [3.351, 10.643, 20.84], [4.975, 7.868, 16.374], [8.601, 9.228, 20.354], [6.666, 6.47, 16.79], [-0.147, 6.835, 22.363], [5.1, 1.257, 20.551], [6.852, 1.586, 22.361], [1.232, 2.023, 17.561], [-0.07, 6.127, 16.664], [4.993, 5.288, 16.641], [8.601, 2.732, 21.936], [3.353, 4.026, 22.31], [1.731, 5.096, 16.763], [1.604, 7.98, 21.94], [1.602, 1.258, 20.55], [-0.149, 1.586, 22.363], [3.354, 6.833, 22.361], [3.561, 2.641, 18.202], [5.088, 10.558, 16.682], [3.405, 5.134, 18.685], [-0.148, 10.645, 20.839], [3.352, 5.394, 20.834], [8.643, 9.058, 18.322], [8.887, 2.264, 17.176], [5.15, 3.86, 18.186], [3.323, 6.597, 17.032], [6.77, 5.212, 18.64], [8.826, 2.903, 12.323], [5.665, 2.696, 16.318], [5.103, 7.98, 21.936], [1.602, 2.731, 21.938], [-0.149, 9.276, 22.314], [5.018, 9.081, 18.224], [3.47, 10.462, 18.656], [2.9, 2.653, 15.516], [8.602, 1.255, 20.548], [1.276, 8.624, 14.535], [5.1, 9.229, 20.352], [7.03, 1.185, 17.05], [6.838, 10.425, 18.68], [5.103, 6.506, 20.546], [7.154, 0.799, 14.914], [6.849, 9.277, 22.311], [10.14, 1.487, 14.81], [6.852, 4.028, 22.312], [1.672, 10.492, 15.908], [-0.151, 4.028, 22.31], [-0.148, 5.396, 20.836], [8.602, 7.98, 21.939], [8.603, 6.507, 20.549], [10.176, 10.429, 18.656], [8.441, 3.921, 18.245], [3.448, 8.646, 14.14], [4.308, 1.009, 14.191], [9.842, 6.415, 14.79], [1.7, 1.552, 13.935], [1.232, 7.337, 13.049], [5.469, 9.537, 14.699], [7.278, 7.13, 14.971], [4.667, 2.928, 14.532], [9.899, 9.348, 14.392], [6.779, 2.658, 18.492], [8.742, 0.372, 13.693]]}, "run_times": ["melt and quench of 2 cells with the learned potential PET-MAD, 64 runs (155 atoms): 2,011 to 4,575 s each on 4 vCPUs (AMD EPYC, Intel Xeon).", "r²SCAN relaxation, 128 runs (155 atoms): 317 to 1,698 s each on 16 vCPUs (AMD EPYC, Intel Xeon).", "HSE06 single point, 4 runs (155 atoms): 602 to 861 s each on 16 vCPUs (AMD EPYC)."]}